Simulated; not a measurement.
{"formula": "Al5Ge", "space_group": "Cmmm", "property": "optical response and colour of a metal", "method": {"name": "r²SCAN", "program": "dft", "known_error": "In our tests on 21 metals, its reflectance near 633 nm missed the measured one by 4 percentage points in the median, but by 19 to 28 in copper, TiN and AuAl₂, and in an earlier test by 38 in VN."}, "notes": ["The spectrum is that of independent particles, without local fields or spin–orbit coupling. The free electrons' damping isn't calculated, but taken as 0.1 eV. The transitions between bands are smeared by 0.1 eV, and their lifetimes, which would smooth peaks and dips, are left out.", "A reflectance is a flat surface's at normal incidence, and the colour is that of its mirror reflection in daylight. They and ε are means over polarisations. The film is free-standing and has that mean ε, and the sunlight is AM1.5G. The sphere is far smaller than the wavelength, and a value for a range is a mean over photon energy. The dip is the lowest clear local minimum from 390 to 750 nm, and its place is only rough.", "The lowest plasmon is taken as the first energy at which ε₁ rises through zero with an ε₂ under 2, or under 5 if that zero is sharp. The strongest peak of energy loss can lie far higher. Over 8 eV ε₁ often grazes zero, so the plasmon can be many eV wide, and another zero could have counted. Its energy hasn't been tested against measurement."], "values": {"unscreened_plasma_energy_of_free_electrons_eV": 10.87, "least_unscreened_plasma_energy_over_polarisations_eV": 10.49, "polarisation_of_plasmon_and_onset": "none, as they are those of the mean ε", "lowest_plasmon_eV": 16.46, "interband_onset_eV": null, "reflectance_percent": {"450 nm": 91, "550 nm": 90, "633 nm": 89, "650 nm": 88}, "permittivity_at_633_nm": {"ε1": -61, "ε2": 34}, "dip_in_reflectance": {"wavelength_nm": 740, "reflectance_percent": 85}, "interband_ε2": {"0.5 eV": 193, "0.75 eV": 107, "1 eV": 77, "1.25 eV": 51, "1.5 eV": 42, "2 eV": 30, "3 eV": 7.4, "5 eV": 1.5}, "plasmonic_quality_−ε1/ε2_at_633_nm": 1.8, "colour_CIELAB": {"L*": 96, "a*": 0, "b*": -1, "C*": 1}, "sunlight_absorbed_by_an_opaque_piece_percent": 10, "daylight_through_a_10_nm_film_percent": 6, "width_of_hyperbolic_range_eV": 0.0, "absorption_of_a_small_sphere_in_water_um2_per_um3": {"400 to 700 nm": 2.4, "700 to 1350 nm": 0.88}, "mean_interband_ε2_from_800_to_2500_nm": 84}, "structure": {"cell": {"a": 3.998, "b": 12.107, "c": 4.027}, "sites": [["Al", "2a", 0, 0, 0], ["Al", "4i", 0, 0.3309, 0], ["Al", "4j", 0, 0.1693, 0.5], ["Ge", "2c", 0.5, 0, 0.5]], "relaxed_in": "r²SCAN", "starting_structure": "a calculated one from the Alexandria database"}, "ground_state": {"method": "r²SCAN", "program": "dft", "energy_above_hull_meV_per_atom": 105, "magnetic_order": "none"}, "notes_on_the_results": {"notes": ["The free electrons' plasma energy is 10.87 eV (11.1 along a, 10.5 along b and 11.0 along c). With the transitions between bands, the lowest plasmon lies at 16.46 eV, where the mean ε₁ rises through zero and ε₂, with the free electrons' part, is 0.05.", "The mean ε₂ of the transitions between bands is already over 1 at 0.3 eV, the lowest energy that is looked at, so no onset is given. A clear window, in which it stays under 1 just above the plasmon, is looked for only where the plasmon lies under 5 eV.", "At 633 nm, depending on the polarisation, it reflects 88% along a, 91% along b and 87% along c, a contrast of 3 points by the unrounded values.", "The absorption of a small sphere of it in water has no strong, clear peak between 0.5 and 5 eV, but rises to 20 μm² per μm³ by 5 eV. The sphere's plasmon needs ε₁ near −3.5 and a small ε₂."]}, "run_times": {"this_property": ["r²SCAN single point with independent-particle optics (6 atoms, 648 k-points, 30 empty bands): 4.1 min on 4 vCPUs (AMD EPYC)."]}}